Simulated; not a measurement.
{"material": "amorphous Ge₅₀As₁₇Se₂₄S₉", "nominal_atomic_percent": {"As": 17.0, "Ge": 50.0, "S": 9.0, "Se": 24.0}, "how_its_cells_were_made": "A learned potential (a NEP) cooled 6 melts of about 100 atoms (starting temperature 1200 K) at 0.7 K/ps, under 0.3 GPa, and another, PET-MAD, annealed them. VASP, in r²SCAN+rVV10 without spin, then relaxed each glass's atoms and volume at 0 K. The melts were cooled under a load, which was chosen to bring six trial glasses near their measured densities. So fast a quench leaves more disorder than a real glass has, and the composition may really crystallise or unmix.", "cell": "Number 1 of 6. One cell's values scatter about the glass's.", "atoms_in_the_cell": {"As": 16, "Ge": 48, "S": 9, "Se": 23}, "structure": {"method": "A learned potential's quench, last relaxed in r²SCAN+rVV10 by our DFT code.", "cubic_cell_side_angstrom": 13.434, "positions_angstrom": {"As": [[8.82, 8.55, 1.07], [2.4, 13.16, 6.9], [10.19, 10.03, 13.14], [5.54, 7.93, 7.52], [5.42, 4.16, 8.23], [1.81, 9.92, 11.74], [9.72, 8.56, 3.39], [6.31, 8.18, 3.83], [11.66, 0.21, 5.61], [12.15, 8.76, 3.14], [1.3, 13.0, 9.09], [4.48, 0.2, 3.25], [2.42, 2.04, 6.05], [10.49, 11.54, 6.16], [3.86, 13.15, 12.49], [6.24, 12.01, 6.55]], "Ge": [[9.4, 4.35, 3.82], [0.26, 8.45, 12.88], [5.29, 3.9, 11.94], [5.91, 3.68, 2.44], [4.35, 4.48, 0.68], [12.26, 7.9, 10.92], [6.51, 1.26, 2.09], [4.81, 2.64, 6.28], [9.34, 9.98, 9.38], [6.77, 10.62, 4.53], [0.36, 12.52, 5.61], [0.96, 2.95, 0.03], [0.32, 11.88, 1.34], [11.59, 4.8, 9.31], [4.85, 4.44, 4.52], [9.34, 12.13, 0.65], [2.25, 2.04, 3.18], [5.54, 11.48, 2.58], [12.02, 6.59, 2.0], [4.0, 8.9, 11.31], [5.83, 0.61, 5.23], [8.58, 12.75, 7.18], [3.5, 12.43, 10.12], [0.8, 10.48, 8.92], [4.01, 9.95, 1.46], [7.6, 3.91, 9.55], [10.32, 0.86, 13.36], [8.71, 4.23, 13.35], [4.93, 10.35, 9.38], [9.26, 10.88, 4.09], [0.77, 6.44, 0.83], [6.95, 12.48, 0.91], [7.75, 7.45, 8.54], [9.98, 1.82, 3.72], [2.46, 11.35, 0.12], [3.04, 6.17, 1.86], [3.88, 8.17, 3.12], [7.76, 1.56, 10.67], [12.68, 0.53, 0.58], [11.53, 1.17, 8.01], [2.69, 10.22, 5.76], [4.11, 6.25, 8.64], [10.12, 6.46, 0.37], [12.32, 9.87, 0.98], [1.47, 3.65, 7.63], [6.01, 6.48, 5.6], [4.23, 2.9, 9.9], [9.13, 5.38, 8.21]], "S": [[0.54, 4.91, 12.6], [13.2, 2.37, 1.88], [11.5, 5.2, 3.73], [3.06, 2.56, 0.74], [10.31, 12.36, 2.68], [6.6, 2.23, 12.63], [7.81, 0.8, 4.0], [10.57, 6.62, 11.59], [9.49, 2.34, 1.44]], "Se": [[6.0, 12.05, 12.22], [2.07, 8.13, 4.59], [5.15, 8.48, 13.39], [9.02, 9.04, 7.2], [0.17, 10.27, 6.37], [0.46, 1.15, 12.03], [11.65, 10.09, 9.99], [2.95, 9.4, 8.16], [2.3, 5.8, 7.05], [8.11, 5.11, 5.92], [13.04, 6.73, 9.02], [4.99, 0.75, 9.23], [3.2, 6.67, 10.81], [2.53, 4.67, 3.76], [1.87, 3.17, 9.93], [7.74, 5.25, 2.14], [1.43, 12.32, 3.43], [10.21, 2.19, 11.44], [8.81, 12.27, 9.51], [9.09, 1.68, 7.25], [7.84, 8.63, 10.63], [6.87, 5.54, 11.27], [12.52, 3.57, 7.17]]}}, "density": {"method": "The volume that VASP's r²SCAN+rVV10 gave after the learned potential's quench.", "known_error": "It was about 4% under the measured density in 32 chalcogenide glasses and films.", "g_per_cm3": 4.65}, "thermal_conductivity": {"method": "Calculated by the harmonic theory of Allen and Feldman, in r²SCAN+rVV10 without spin, by our plane-wave PAW DFT code. That relaxed the cell's atoms again at its volume, to 0.003 eV/Å, and found its force constants by perturbation theory, at 300 eV and Γ. They were interpolated to 4×4×4 wavevectors. The long-ranged forces of the Born charges are left out in this cell, where the filled and empty levels at that k-point, which may be a defect's, lie within 0.5 eV, and the levels there are smeared by 0.05 eV. A mode's diffusivity sums its couplings to the others by the heat flux, and we gave that sum's delta function a Gaussian's standard deviation of 0.52 meV, which is four spacings of the lower half of the modes. The modes have Bose–Einstein statistics, and the structure is frozen at every temperature. Anharmonicity, the long free paths of sound waves, any electrons' heat and a film's interfaces are left out.", "known_error": "It usually reads low, and it failed its check on changes. For about 35 chalcogenide glasses and films at room temperature, it gave a median of about 0.75 of the measured value, and 0.6 to 1.15 for eight in ten. Most bulk selenides read about 0.7, as did Ge₂Sb₂Te₅, the best-measured film, while one laboratory's films and two Te-rich glasses mostly read high. It followed the changes among bulk Ge–Ga–Se glasses, but among like tellurides it did worse than assuming none. Other temperatures are unchecked, and many such glasses soften or crystallise below 600 K.", "at_300_k_w_per_m_k": 0.239, "along_x_y_and_z_at_300_k_w_per_m_k": [0.225, 0.26, 0.231], "by_temperature_w_per_m_k": {"100 K": 0.208, "150 K": 0.225, "200 K": 0.233, "250 K": 0.237, "300 K": 0.239, "400 K": 0.241, "500 K": 0.242, "600 K": 0.243}}, "run_times": ["r²SCAN+rVV10 relaxation, perturbation theory and Allen–Feldman sums in our DFT code (96 atoms): 627 s on 16 vCPUs (AMD EPYC)."]}